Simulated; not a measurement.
{"formula": "C12H10CuN4O4", "space_group": "P2_1/c", "property": "refractive index and optical absorption", "method": {"name": "r²SCAN+rVV10 by independent particles, moved to HSE06's gap, without excitons, local fields, phonons or spin–orbit coupling", "program": "dft", "known_error": "We have no test on magnets, and in our tests on 54 other crystals with direct gaps over 1.2 eV, it missed the refractive index measured below the gap by 3% on average."}, "notes": ["In a magnet one shift for all transitions is crude, and those within an ion's own shell, which colour many such crystals, are missing. Local fields, which are strong in a molecule or a molecular ion, would lower the index most along its bonds, and can halve the birefringence, though they hardly changed a carbonate's.", "The onsets share the error of HSE06's gap. In our tests on nine magnetic oxides of copper, HSE06's gap was always wider than the measured one, by 1.4 eV on average.", "The remaining notes are on the crystal's structure and ground state.", "Without a U, the gap in r²SCAN+rVV10 of a compound with moments on an open d shell can be several times too narrow.", "r²SCAN+rVV10 can choose the wrong magnetic order, or give one to a crystal that really has none."], "caution": "Some of these results are doubtful; see the notes after them.", "values": {"refractive_index_at_long_wavelengths": 1.82, "electronic_permittivity": 3.3, "refractive_index_at_589_nm": 1.87, "refractive_index_at_589_nm_by_polarisation": {"at 28° from a": 1.68, "along b": 1.91, "at 22° from c": 2.0}, "birefringence_at_long_wavelengths": 0.288, "birefringence_at_589_nm": 0.322, "abbe_number": 21, "onset_of_direct_absorption_at_1_per_μm_eV": 4.4, "onset_above_band_gap_eV": 0.9, "onset_of_direct_absorption_at_10_per_μm_eV": 4.48, "direct_absorption_at_589_nm_per_μm": 0, "efficiency_of_an_ideal_solar_cell_0.5_μm_thick_by_direct_absorption_percent": 0.1}, "structure": {"cell": {"a": 8.054, "b": 5.754, "c": 12.986, "beta": 96.42}, "sites": [["Cu", "2a", 0, 0, 0], ["C", "4e", 0.1803, 0.1209, 0.7037], ["C", "4e", 0.2391, 0.0749, 0.6091], ["C", "4e", 0.2393, 0.1832, 0.2587], ["C", "4e", 0.3561, 0.2181, 0.5693], ["C", "4e", 0.3553, 0.0374, 0.2203], ["C", "4e", 0.4144, 0.0887, 0.126], ["O", "4e", 0.051, 0.7386, 0.0867], ["O", "4e", 0.1695, 0.6321, 0.426], ["N", "4e", 0.1759, 0.6244, 0.0523], ["N", "4e", 0.2395, 0.6862, 0.9703], ["H", "4e", 0.091, 0.0059, 0.7335], ["H", "4e", 0.1929, 0.1449, 0.332], ["H", "4e", 0.4006, 0.1769, 0.4959], ["H", "4e", 0.3995, 0.6156, 0.7636], ["H", "4e", 0.5083, -0.0209, 0.0971]], "relaxed_in": "r²SCAN+rVV10", "starting_structure": "a measured one from the Crystallography Open Database"}, "ground_state": {"method": "r²SCAN+rVV10", "program": "dft", "energy_above_hull_meV_per_atom": 466, "magnetic_order": "ferromagnetic", "kind_of_order_is_decided_in_this_method": false}, "notes_on_the_results": {"notes": ["Every transition is moved up by 1.75 eV, which makes the least direct gap 3.51 eV, as in HSE06. That is also its band gap.", "The transition across r²SCAN+rVV10's least direct gap, at Γ, is forbidden or nearly so: its Kane energy 2|p|²/m is under 0.01 eV. The first transition at that point whose mean Kane energy is 1 eV or more lies 1.37 eV higher.", "Direct absorption that is under 1 per μm, but can still matter in a thick piece, begins at the least direct gap of 3.51 eV.", "Some polarisation reaches 1 per μm at 4.12 eV, but from 4.16 to 4.38 eV none does, and only at 4.48 eV do they all. The first polarisation lies along b and the last at 3° from a, 90° apart. In between, the strongest absorption falls back to 0.08 per μm, at 4.35 eV.", "Up to 11 eV, the mean ε₂, smoothed by 0.1 eV, has 7 peaks, of which the lowest in energy and the most prominent are 3.7 at 4.7 eV, 3.3 at 5.8 eV, 3.7 at 7.2 eV and 3.3 at 7.9 eV.", "A weaker band lies below the main absorption, and the onset at 1 per μm may be either's.", "The remaining notes are on the crystal's structure and ground state.", "Its volume ends 6% smaller than in the measured structure from which it began. The calculation leaves out thermal and zero-point expansion.", "The magnetic order is undecided, since the lowest states are too close to rank with confidence."]}, "run_times": {"this_property": ["HSE06 single point with band energies (62 atoms, 18 k-points, bands at 8 k-points, spin-polarised): 86 s on 32 vCPUs (Intel Xeon).", "r²SCAN+rVV10 single point with independent-particle optics (62 atoms, 72 k-points, 269 bands, k·p interpolation between the k-points, spin-polarised): 2.8 min on 16 vCPUs (Intel Xeon).", "r²SCAN+rVV10 single point with independent-particle optics (62 atoms, 72 k-points, 1 k-point for the optics, 80 empty bands, spin-polarised): 70 s on 16 vCPUs (AMD EPYC).", "Together these used 1.8 vCPU-hours."]}}